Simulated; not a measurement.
{"formula": "Ag2Cr2SnS6", "space_group": "C2/m", "property": "refractive index and optical absorption", "method": {"name": "r²SCAN by independent particles, moved to HSE06's gap, without excitons, local fields, phonons or spin–orbit coupling", "program": "dft", "known_error": "We have no test on magnets, and in our tests on 54 other crystals with direct gaps over 1.2 eV, it missed the refractive index measured below the gap by 3% on average."}, "notes": ["In a magnet one shift for all transitions is crude, and those within an ion's own shell, which colour many such crystals, are missing. Its magnetic order, with its orbitals, has less symmetry than the given structure, and so adds to any difference between polarisations. Domains, or warmth, would average that part out.", "HSE06 can open a false gap in a magnetic chalcogenide, pnictide or intermetallic compound of V, Cr, Fe, Co or Ni that is really a metal, or make a real gap far too wide: in one of our tests three times the measured one.", "The onsets share the error of HSE06's gap. In our tests on 44 magnetic insulators of 3d metals, HSE06 missed the measured gap, mostly an edge of absorption, by 0.7 eV on average, and was usually too wide.", "The remaining notes are on the crystal's structure and ground state.", "r²SCAN can choose the wrong magnetic order, or give one to a crystal that really has none."], "caution": "The crystal's structure or ground state is in some doubt; see the notes after the results.", "values": {"refractive_index_at_long_wavelengths": 2.63, "electronic_permittivity": 6.94, "refractive_index_at_589_nm": 2.91, "refractive_index_at_589_nm_by_polarisation": {"perpendicular to the ab plane": 2.79, "nearly perpendicular to the ac plane": 2.94, "at 8° from a": 2.98}, "birefringence_at_long_wavelengths": 0.082, "birefringence_at_589_nm": 0.191, "abbe_number": null, "onset_of_direct_absorption_at_1_per_μm_eV": 2.71, "onset_above_band_gap_eV": 0.28, "onset_of_direct_absorption_at_10_per_μm_eV": 2.9, "direct_absorption_at_589_nm_per_μm": 0, "efficiency_of_an_ideal_solar_cell_0.5_μm_thick_by_direct_absorption_percent": 7.6}, "structure": {"cell": {"a": 6.195, "b": 10.811, "c": 7.667, "beta": 106.62}, "sites": [["Ag", "4g", 0, 0.177, 0], ["Cr", "4h", 0, 0.3392, 0.5], ["Sn", "2c", 0, 0, 0.5], ["S", "4i", 0.4112, 0, 0.6828], ["S", "8j", 0.1118, 0.1767, 0.3201]], "relaxed_in": "r²SCAN", "starting_structure": "a calculated one from the Alexandria database"}, "ground_state": {"method": "r²SCAN", "program": "dft", "energy_above_hull_meV_per_atom": 41, "magnetic_order": "antiferromagnetic"}, "notes_on_the_results": {"notes": ["Every transition is moved up by 0.63 eV, which makes the least direct gap 2.70 eV, as in HSE06. The band gap in HSE06 is 2.43 eV, and without phonons nothing is absorbed between the two.", "The transition across r²SCAN's least direct gap is weak: its Kane energy 2|p|²/m is 0.08 eV, as a mean over polarisations. The first transition at that point whose mean Kane energy is 1 eV or more lies 1.45 eV higher.", "Some polarisation reaches 1 per μm at 2.70 eV, and at 2.78 eV all of them do, a spread of 0.08 eV. The first polarisation lies at 43° from a and the last at 40° from c, 88° apart.", "Up to 10 eV, the mean ε₂, smoothed by 0.1 eV, has a peak of 8.3 at 5.1 eV.", "The mean index rises by 0.3282 from 656 to 486 nm, for an Abbe number of 5.8, which doesn't count, since the crystal absorbs at or near those wavelengths.", "Sunlight (AM1.5G) offers 7.0 mA/cm² above the band gap of 2.43 eV, of which a film 500 nm thick on a mirror, with no reflection at its front, absorbs 3.9 by direct transitions. With only the radiative loss of a perfect absorber with that gap, a film's efficiency would be 7.6%.", "The remaining notes are on the crystal's structure and ground state.", "In its magnetic order, a distortion strains the crystal by up to 1.9% and shifts atoms by up to 0.05 Å, which is averaged out in the structure that is given.", "Without a U, the gap in r²SCAN of a compound with moments on an open d shell can be several times too narrow."]}, "run_times": {"this_property": ["HSE06 single point with band energies (22 atoms, 18 k-points, bands at 10 k-points, spin-polarised): 75 s on 16 vCPUs (AMD EPYC).", "r²SCAN single point with independent-particle optics (22 atoms, 90 k-points, 228 bands, k·p interpolation between the k-points, spin-polarised): 2.4 min on 16 vCPUs (AMD EPYC).", "r²SCAN single point with independent-particle optics (22 atoms, 90 k-points, 1 k-point for the optics, 57 empty bands, spin-polarised): 57 s on 16 vCPUs (AMD EPYC).", "Together these used 73 vCPU-minutes."]}}